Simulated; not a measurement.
{"formula": "NiCoGeO4", "space_group": "P4_122", "property": "relaxed structure and formation energy", "method": {"name": "r²SCAN+U (U = 2.4 eV on Ni and 2.3 eV on Co)", "program": "dft", "known_error": "On oxides and halides with a U in our tests, it missed measured formation enthalpies by 0.03 eV per atom and volumes by 1% on average. Its competing phases and elements may have used any of our builds. Put on one zero, their energies agreed within 0.13 meV per atom in nine of ten, but about one magnetic run in fifty ended in another state."}, "notes": ["A learned potential took the relaxation's first steps, and DFT finished it. No distortion of lower symmetry was looked for, except any that an order of spins or orbitals brings, so the crystal may be unstable against one.", "The hull is built from a list of measured and predicted phases of these elements, in the same method. Most of those were relaxed by a learned potential and then loosely by DFT, which in a few left the potential's cell as it was.", "The energies of the metals with a U, and of O₂, F₂ and Cl₂, each have a shift that is fitted to measured formation enthalpies.", "A label such as O1 counts that element's sites, in the structure's order.", "The formation energy is relative to Ni's fitted energy, Co's fitted energy, diamond Ge and O₂'s fitted energy.", "Our list of phases has no other structure of this formula, so none was compared.", "Its gap is called direct or indirect in the zone of the magnetic cell, which is twice as large as the crystal's primitive cell and folds its bands.", "In our tests on oxides, the gap in r²SCAN with a U missed measured ones by 0.5 eV on average, and was about as often too wide as too narrow.", "r²SCAN+U can choose the wrong magnetic order, or give one to a crystal that really has none."], "caution": "Some of these results are doubtful; see the notes after them.", "structure": {"cell": {"a": 5.908, "c": 8.252}, "sites": [["Ni", "4a", 0, 0.2517, 0], ["Co", "4c", 0.2478, 0.2478, 0.375], ["Ge", "4b", 0.5, 0.2471, 0], ["O", "8d", 0.0345, 0.2677, 0.7502], ["O", "8d", 0.2686, 0.4805, 0.9813]], "relaxed_in": "r²SCAN+U (U = 2.4 eV on Ni and 2.3 eV on Co)", "before_relaxation": {"source": "a guess, made by putting other elements into another crystal's structure, and relaxing or resizing it with learned potentials", "space_group": "P4_122", "cell": {"a": 5.888, "c": 8.24}, "sites": [["Ni", "4a", 0, 0.2501, 0], ["Co", "4c", 0.2465, 0.2465, 0.375], ["Ge", "4b", 0.5, 0.2469, 0], ["O", "8d", 0.0329, 0.2671, 0.7508], ["O", "8d", 0.268, 0.481, 0.9821]]}}, "values": {"formation_energy_eV_per_atom": -1.605, "energy_above_hull_meV_per_atom": 0, "band_gap_eV": 2.57, "gap_is_direct": true, "least_direct_gap_eV": 2.57, "density_g_per_cm3": 5.86, "volume_Å3_per_atom": 10.29, "magnetic_order": "antiferromagnetic", "kind_of_order_is_decided_in_this_method": true, "net_moment_μB_per_formula_unit": 0.0, "dimensions_of_bonding": 3, "is_polar": false, "nearest_neighbours_Å": {"Ge–O": 1.86, "Co–O": 1.97, "Ni–O": 2.04}, "neighbours": {"Ni": "6 O (2 at 2.04, 2 at 2.07 and 2 at 2.09 Å) [NiO₆ octahedron, angles 80 to 102°]", "Co": "4 O (2 at 1.97 and 2 at 2.00 Å) [CoO₄ tetrahedron, angles 105 to 112°]", "Ge": "6 O (2 at 1.86, 2 at 1.92 and 2 at 1.95 Å) [GeO₆ octahedron, angles 80 to 95°]", "O1": "1 Ge at 1.86 Å, 1 Co at 1.97 Å and 2 Ni at 2.04 and 2.07 Å", "O2": "2 Ge at 1.92 and 1.95 Å, 1 Co at 2.00 Å and 1 Ni at 2.09 Å"}, "shortest_distances_of_other_pairs_Å": {"Ni–Ge": 2.92, "Ni–Ni": 2.95, "Ge–Ge": 2.95, "Ni–Co": 3.42, "Co–Ge": 3.43, "Co–Co": 3.58}, "lowest_mixture_of_other_formulas": [{"formula": "Co2GeO4", "space_group": "Fd-3m", "share_of_atoms": 0.5, "formation_energy_eV_per_atom": -1.586, "structure_is_from": "the Materials Project"}, {"formula": "Ni2GeO4", "space_group": "Fd-3m", "share_of_atoms": 0.5, "formation_energy_eV_per_atom": -1.587, "structure_is_from": "the Materials Project"}], "energy_above_that_mixture_meV_per_atom": -18}, "notes_on_the_results": {"notes": ["Through its 6 O, Ni shares edges with 2 Ni and 4 Ge, and corners with 6 Co. Through its 4 O, Co shares corners with 6 Ni and 6 Ge. Through its 6 O, Ge shares edges with 4 Ni and 2 Ge, and corners with 6 Co.", "The relaxed crystal is itself among the listed phases, one built by analogy with a form of ZnNiGeO₄.", "Occupations of the d shells' natural orbitals, out of 1 for each spin, with U = 2.3 eV on Co and 2.4 eV on Ni: Ni, majority 1.00 × 5 and minority 1.00 × 2, 0.99, 0.15 × 2; Co, majority 1.00 × 2, 0.99 × 3 and minority 0.99 × 2, 0.10 × 2, 0.08.", "The electrons with a U may settle in several states, and this is the lowest that a search found in this cell."]}, "run_times": {"relaxation_and_ground_state": ["The learned potential PET-OMat, first guess at the structure, which DFT may not use (28 atoms): 11 s on 4 vCPUs (AMD EPYC).", "r²SCAN+U single point, 9 runs (28 atoms): from 30 s (36 k-points, light settings) to 63 s (36 k-points, spin-polarised) on 4 vCPUs (Intel Xeon), summing to 8.2 min.", "r²SCAN+U single point, 35 runs (spin-polarised): from 11 s (28 atoms, 36 k-points, light settings) to 1.7 min (56 atoms, 96 k-points) on 16 vCPUs, summing to 14 min.", "r²SCAN+U search for the lowest filling of the orbitals, 2 runs (spin-polarised, light settings): 73 s (56 atoms, 4 k-points) and 2.9 min (28 atoms, 8 k-points) on 4 vCPUs (Intel Xeon).", "r²SCAN+U relaxation, 3 runs (spin-polarised, 5 steps): from 15 s (28 atoms, 36 k-points) to 49 s (28 atoms, 192 k-points) on 16 vCPUs, summing to 1.8 min.", "r²SCAN+U single point with band energies, 2 runs (56 atoms, 96 k-points, spin-polarised): 64 s (bands at 5 k-points) and 3.2 min (bands at 52 k-points) on 16 vCPUs (Intel Xeon).", "Together these used 6.3 vCPU-hours."]}}